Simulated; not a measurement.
{"formula": "Ag2ScSn3Se6", "space_group": "C2/m", "property": "relaxed structure and formation energy", "method": {"name": "r²SCAN", "program": "dft", "known_error": "On compounds other than oxides and halides in our tests, it missed measured formation enthalpies by 0.06 eV per atom and volumes by 1.6% on average. Its competing phases and elements may have used any of our builds. Put on one zero, their energies agreed within 0.13 meV per atom in nine of ten, but about one magnetic run in fifty ended in another state."}, "notes": ["A learned potential took the relaxation's first steps, and DFT finished it. No distortion of lower symmetry was looked for, except any that an order of spins or orbitals brings, so the crystal may be unstable against one.", "The values with spin–orbit coupling rest on a further run, with no atom moved. All the others leave it out.", "The hull is built from a list of measured and predicted phases of these elements, in the same method. Most of those were relaxed by a learned potential and then loosely by DFT, which in a few left the potential's cell as it was.", "In our tests the cohesive energies of 22 transition metals missed by 0.4 eV per atom on average, and a compound carries its elements' errors in proportion.", "The states at the Fermi level are averaged over about 0.1 eV.", "A label such as Sn1 counts that element's sites, in the structure's order.", "Our list of phases has no other structure of this formula, so none was compared."], "structure": {"cell": {"a": 7.079, "b": 12.348, "c": 7.068, "beta": 109.41}, "sites": [["Ag", "4g", 0, 0.3268, 0], ["Sc", "2a", 0, 0, 0], ["Sn", "2d", 0, 0.5, 0.5], ["Sn", "4h", 0, 0.1611, 0.5], ["Se", "4i", 0.2395, 0, 0.7574], ["Se", "8j", 0.2393, 0.156, 0.2289]], "relaxed_in": "r²SCAN", "before_relaxation": {"source": "a calculated one from the Alexandria database", "space_group": "C2/m", "cell": {"a": 7.131, "b": 12.398, "c": 7.101, "beta": 109.49}, "sites": [["Ag", "4g", 0, 0.3286, 0], ["Sc", "2a", 0, 0, 0], ["Sn", "2d", 0, 0.5, 0.5], ["Sn", "4h", 0, 0.1615, 0.5], ["Se", "4i", 0.2405, 0, 0.7613], ["Se", "8j", 0.2378, 0.1576, 0.229]]}}, "values": {"formation_energy_eV_per_atom": -0.639, "energy_above_hull_meV_per_atom": 55, "cohesive_energy_eV_per_atom": 3.53, "band_gap_eV": 0.0, "states_at_fermi_level_per_eV_per_atom": 0.22, "unenhanced_sommerfeld_coefficient_mJ_per_K2_per_mol_of_atoms": 0.52, "density_g_per_cm3": 6.22, "volume_Å3_per_atom": 24.28, "magnetic_order": "none", "formation_energy_with_spin_orbit_eV_per_atom": -0.631, "band_gap_with_spin_orbit_eV": 0.0, "states_at_fermi_level_with_spin_orbit_per_eV_per_atom": 0.22, "dimensions_of_bonding": 3, "is_polar": false, "nearest_neighbours_Å": {"Sc–Se": 2.72, "Ag–Se": 2.84, "Sn–Se": 2.84}, "neighbours": {"Ag": "6 Se (2 at 2.84, 2 at 2.85 and 2 at 2.97 Å) [AgSe₆ octahedron, angles 83 to 96°]", "Sc": "6 Se (4 at 2.72 and 2 at 2.78 Å) [ScSe₆ octahedron]", "Sn1": "6 Se (4 at 2.91 and 2 at 2.99 Å) [SnSe₆ octahedron, angles 83 to 97°]", "Sn2": "6 Se (2 at 2.84, 2 at 2.95 and 2 at 3.13 Å) [SnSe₆ octahedron, uneven bonds, angles 85 to 94°]", "Se1": "1 Sc at 2.78 Å, 3 Sn (2 at 2.84 and 1 at 2.99 Å) and 2 Ag at 2.97 Å", "Se2": "1 Sc at 2.72 Å, 2 Ag at 2.84 and 2.85 Å and 3 Sn (1 at 2.91, 1 at 2.95 and 1 at 3.13 Å)"}, "shortest_distances_of_other_pairs_Å": {"Sn–Sn": 3.98}, "lowest_mixture_of_other_formulas": [{"formula": "SnSe", "space_group": "Pnma", "share_of_atoms": 0.361, "formation_energy_eV_per_atom": -0.455, "structure_is_from": "the Materials Project"}, {"formula": "AgSnSe2", "space_group": "R-3m", "share_of_atoms": 0.222, "formation_energy_eV_per_atom": -0.337, "structure_is_from": "the Materials Project"}, {"formula": "Sc2Se3", "space_group": "Fddd", "share_of_atoms": 0.208, "formation_energy_eV_per_atom": -1.97, "structure_is_from": "the Materials Project"}, {"formula": "Ag8SnSe6", "space_group": "Pmn2_1", "share_of_atoms": 0.208, "formation_energy_eV_per_atom": -0.212, "structure_is_from": "the Materials Project"}], "energy_above_that_mixture_meV_per_atom": 55}, "notes_on_the_results": {"notes": ["Through its 6 Se, Ag shares edges with 3 Ag, 3 Sc and 6 Sn, and corners with 6 Sn. Through its 6 Se, Sc shares edges with 6 Ag and 6 Sn, and corners with 6 Sn. Through its 6 Se, each Sn shares edges with 4 Ag, 2 Sc and 6 Sn, and corners with 4 Ag and 2 Sc.", "The formation energy is relative to fcc Ag, hcp Sc (ferromagnetic in r²SCAN, unlike the real metal; the moments lower that metal by about 40 meV per Sc atom), grey Sn and trigonal Se.", "No lower state came from starting with parallel spins."]}, "run_times": {"relaxation_and_ground_state": ["The learned potential PET-MAD, first guess at the structure, which DFT may not use (12 atoms): 18 s on 4 vCPUs (AMD EPYC).", "r²SCAN single point, 2 runs (12 atoms): 13 s (5×5×5 k-mesh, light settings) and 20 s (36 k-points, spin-polarised) on 4 vCPUs (AMD EPYC).", "r²SCAN single point, 3 runs (12 atoms): from 10 s (5×5×5 k-mesh, spin-polarised, light settings) to 16 s (288 k-points) on 16 vCPUs (AMD EPYC), summing to 36 s.", "r²SCAN relaxation (12 atoms, 135 k-points, 6 steps): 20 s on 16 vCPUs (AMD EPYC).", "r²SCAN single point with band energies (12 atoms, 180 k-points, bands at 222 k-points): 27 s on 16 vCPUs (AMD EPYC).", "r²SCAN single point with density of states (12 atoms, 4×4×4 k-mesh, 8×8×8 k-mesh for the density of states): 15 s on 16 vCPUs (AMD EPYC).", "r²SCAN+SOC single point with density of states (12 atoms, 4×4×4 k-mesh, 8×8×8 k-mesh for the density of states): 73 s on 16 vCPUs (AMD EPYC).", "Together these used 49 vCPU-minutes."]}}